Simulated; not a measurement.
{"formula": "TiNi2Ga5", "space_group": "I4/mmm", "property": "relaxed structure and formation energy", "method": {"name": "r²SCAN", "program": "dft", "known_error": "On alloys and other crystals with few anions or none in our tests, it missed measured formation enthalpies by 0.05 eV per atom and volumes by 1.5% on average. Its competing phases and elements may have used any of our builds. Put on one zero, their energies agreed within 0.13 meV per atom in nine of ten, but about one magnetic run in fifty ended in another state."}, "notes": ["A learned potential took the relaxation's first steps, and DFT finished it. No distortion of lower symmetry was looked for, except any that an order of spins or orbitals brings, so the crystal may be unstable against one.", "The hull is built from a list of measured and predicted phases of these elements, in the same method. Most of those were relaxed by a learned potential and then loosely by DFT, which in a few left the potential's cell as it was.", "In our tests the cohesive energies of 22 transition metals missed by 0.4 eV per atom on average, and a compound carries its elements' errors in proportion.", "The states at the Fermi level are averaged over about 0.1 eV.", "A label such as Ga1 counts that element's sites, in the structure's order.", "The formation energy is relative to ω-Ti (lower in r²SCAN than its usual form), ferromagnetic fcc Ni and α-Ga.", "Our list of phases has no other structure of this formula, so none was compared."], "structure": {"cell": {"a": 3.886, "c": 14.481}, "sites": [["Ti", "2a", 0, 0, 0], ["Ni", "4e", 0, 0, 0.2396], ["Ga", "2b", 0, 0, 0.5], ["Ga", "8g", 0, 0.5, 0.1417]], "relaxed_in": "r²SCAN", "before_relaxation": {"source": "a guess, made by putting other elements into a structure that a learned potential had relaxed, and scaling its cell", "space_group": "I4/mmm", "cell": {"a": 3.994, "c": 14.494}, "sites": [["Ti", "2a", 0, 0, 0], ["Ni", "4e", 0, 0, 0.2425], ["Ga", "2b", 0, 0, 0.5], ["Ga", "8g", 0, 0.5, 0.1434]]}}, "values": {"formation_energy_eV_per_atom": -0.394, "energy_above_hull_meV_per_atom": 54, "cohesive_energy_eV_per_atom": 3.92, "band_gap_eV": 0.0, "states_at_fermi_level_per_eV_per_atom": 0.28, "unenhanced_sommerfeld_coefficient_mJ_per_K2_per_mol_of_atoms": 0.65, "density_g_per_cm3": 7.81, "volume_Å3_per_atom": 13.66, "magnetic_order": "none", "dimensions_of_bonding": 3, "is_polar": false, "nearest_neighbours_Å": {"Ni–Ga": 2.41, "Ti–Ga": 2.75}, "neighbours": {"Ti": "12 Ga (4 at 2.75 and 8 at 2.83 Å) [cuboctahedron]", "Ni": "8 Ga (4 at 2.41 and 4 at 2.59 Å) and 4 Ni at 2.76 Å [distorted cuboctahedron]", "Ga1": "4 Ti at 2.75 Å and 8 Ga at 2.83 Å [cuboctahedron]", "Ga2": "4 Ni (2 at 2.41 and 2 at 2.59 Å), 6 Ga (4 at 2.75 and 2 at 2.83 Å) and 2 Ti at 2.83 Å"}, "shortest_distances_of_other_pairs_Å": {"Ti–Ni": 3.47, "Ti–Ti": 3.89}, "lowest_mixture_of_other_formulas": [{"formula": "Ni2Ga3", "space_group": "P-3m1", "share_of_atoms": 0.625, "formation_energy_eV_per_atom": -0.426, "structure_is_from": "the Materials Project"}, {"formula": "TiGa2", "space_group": "I4_1/amd", "share_of_atoms": 0.375, "formation_energy_eV_per_atom": -0.483, "structure_is_from": "the Materials Project"}], "energy_above_that_mixture_meV_per_atom": 54}, "notes_on_the_results": {"notes": ["No lower state came from starting with parallel or opposed spins."]}, "run_times": {"relaxation_and_ground_state": ["The learned potential PET-OMat, first guess at the structure, which DFT may not use (8 atoms): 8 s on 4 vCPUs (Intel Xeon).", "r²SCAN single point, 9 runs: from 8 s (8 atoms, 392 k-points, light settings) to 25 s (16 atoms, 196 k-points, spin-polarised, light settings) on 4 vCPUs (Intel Xeon), summing to 2.0 min.", "r²SCAN single point, 2 runs (16 atoms, spin-polarised, light settings): 7 s (200 k-points) and 28 s (288 k-points) on 16 vCPUs.", "r²SCAN relaxation (8 atoms, 400 k-points, 6 steps): 22 s on 4 vCPUs (Intel Xeon).", "r²SCAN single point with band energies (8 atoms, 400 k-points, bands at 184 k-points): 23 s on 4 vCPUs (Intel Xeon).", "Together these used 21 vCPU-minutes."]}}